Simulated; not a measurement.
{"formula": "K2BaMnV2O8", "space_group": "P-3m1", "property": "core-level binding energy in X-ray photoemission", "of": {"line": "O 1s"}, "method": {"name": "r²SCAN+U (U = 1.7 eV on Mn and 1 eV on V) without the valence electrons' spin–orbit coupling, with a core electron taken out of one atom in a supercell of 84 atoms, and the valence electrons relaxed (ΔSCF)", "program": "dft", "known_error": "We have set no line with a U against a measurement. Without one, r²SCAN's own energies in crystals with a gap were usually too high, by up to 1.3 eV for a 1s line and 3.8 for others."}, "notes": ["The spins were started in the crystal's ferromagnetic order.", "Counted from the valence band's top, an energy tells as much of that top as of the atom's charge, and a spectrum that is counted from the Fermi level would lie higher.", "The sites of O are numbered as the structure lists them, and a value without a site is the mean over its atoms.", "The energies are the calculation's own, with no measured line to set their scale. In the supercell, the DFT code's search for a lower state of the electrons was off. Satellites, vibrations and surfaces are left out.", "The remaining notes are on the crystal's structure and ground state.", "In our tests on oxides of divalent Mn or Ni, the gap in r²SCAN with a U was mostly too narrow, by up to 1.8 eV.", "r²SCAN+U can choose the wrong magnetic order, or give one to a crystal that really has none."], "caution": "The crystal's structure or ground state is in some doubt; see the notes after the results.", "structure": {"cell": {"a": 5.707, "c": 7.367}, "sites": [["K", "2d", "1/3", "2/3", 0.3442], ["Ba", "1a", 0, 0, 0], ["Mn", "1b", 0, 0, 0.5], ["V", "2d", "1/3", "2/3", 0.7695], ["O", "2d", "1/3", "2/3", 0.9968], ["O", "6i", 0.1697, 0.8303, 0.6877]], "relaxed_in": "r²SCAN+U (U = 1.7 eV on Mn and 1 eV on V)", "starting_structure": "a measured one from the Crystallography Open Database"}, "values": {"binding_energy_from_the_valence_band_top_eV": 528.79, "binding_energy_from_the_valence_band_top_by_site_eV": {"O1": 528.65, "O2": 528.84}, "counted_from": "the valence band's top"}, "ground_state": {"method": "r²SCAN+U", "program": "dft", "energy_above_hull_meV_per_atom": 0, "magnetic_order": "ferromagnetic", "kind_of_order_is_decided_in_this_method": false}, "notes_on_the_results": {"notes": ["The same calculation in plain r²SCAN gives a mean of 529.28 eV.", "The hole leaves the supercell charged. The DFT code adds 0.46 eV for its periodic images, with the electrons' permittivity of 3.7 to 3.8 that it gives in PBEsol+U.", "The remaining notes are on the crystal's structure and ground state.", "The magnetic order is undecided, since the lowest states are too close to rank with confidence.", "The gap depends on the order: in r²SCAN+U and on the same k-points, another state, with opposed spins and no net moment, has a gap that is 0.05 eV wider."]}, "run_times": {"this_property": ["r²SCAN+U single point (14 atoms, 18 k-points, spin-polarised): 7 s on 4 vCPUs (Intel Xeon).", "PBEsol+U DFPT permittivity and Born charges with their ground state (14 atoms, 48 k-points, further k-points of its own for the field's response, spin-polarised): 16 s on 16 vCPUs (AMD EPYC).", "pydefect, image-charge correction: 2 s on 4 vCPUs (AMD EPYC).", "r²SCAN+U ΔSCF core-level binding energy from a ground state and a core-hole run, 2 runs (84 atoms, 3 k-points, spin-polarised): 3.1 to 3.4 min each on 16 vCPUs (Intel Xeon).", "r²SCAN single point (14 atoms, 18 k-points, spin-polarised): 6 s on 4 vCPUs (Intel Xeon).", "r²SCAN ΔSCF core-level binding energy from a ground state and a core-hole run, 2 runs (84 atoms, 3 k-points, spin-polarised): 2.6 to 3.0 min each on 16 vCPUs (Intel Xeon).", "Together these used 3.3 vCPU-hours."]}}